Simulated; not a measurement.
{"formula": "In6SnBi", "space_group": "P4/mmm", "property": "optical response and colour of a metal", "method": {"name": "r²SCAN", "program": "dft", "known_error": "In our tests on 21 metals, its reflectance near 633 nm missed the measured one by 4 percentage points in the median, but by 19 to 28 in copper, TiN and AuAl₂, and in an earlier test by 38 in VN."}, "notes": ["The spectrum is that of independent particles, without local fields or spin–orbit coupling. The free electrons' damping isn't calculated, but taken as 0.1 eV. The transitions between bands are smeared by 0.1 eV, and their lifetimes, which would smooth peaks and dips, are left out.", "A reflectance is a flat surface's at normal incidence, and the colour is that of its mirror reflection in daylight. They and ε are means over polarisations. The film is free-standing and has that mean ε, and the sunlight is AM1.5G. The sphere is far smaller than the wavelength, and a value for a range is a mean over photon energy.", "The lowest plasmon is taken as the first energy at which ε₁ rises through zero with an ε₂ under 2, or under 5 if that zero is sharp. The strongest peak of energy loss can lie far higher. Over 8 eV ε₁ often grazes zero, so the plasmon can be many eV wide, and another zero could have counted. Its energy hasn't been tested against measurement.", "The remaining notes are on the crystal's structure and ground state.", "r²SCAN puts grey tin, the reference for Sn, about 0.1 eV per atom too far below white tin, the metal (against the real difference in Mehl et al., arXiv:2010.07168). So a metal's formation energy can be about 0.1 eV too high for each Sn atom, as our fit to measured intermetallics also finds, with a wide scatter. That changes its energy above the hull only where elemental Sn is a competing phase."], "values": {"unscreened_plasma_energy_of_free_electrons_eV": 7.92, "least_unscreened_plasma_energy_over_polarisations_eV": 7.24, "polarisation_of_plasmon_and_onset": "across c", "lowest_plasmon_eV": 11.35, "interband_onset_eV": null, "reflectance_percent": {"450 nm": 84, "550 nm": 85, "633 nm": 84, "650 nm": 84}, "permittivity_at_633_nm": {"ε1": -37, "ε2": 25}, "interband_ε2": {"0.5 eV": 136, "0.75 eV": 87, "1 eV": 60, "1.25 eV": 42, "1.5 eV": 40, "2 eV": 23, "3 eV": 7.7, "5 eV": 1.5}, "plasmonic_quality_−ε1/ε2_at_633_nm": 1.5, "colour_CIELAB": {"L*": 94, "a*": 0, "b*": 0, "C*": 0}, "sunlight_absorbed_by_an_opaque_piece_percent": 15, "daylight_through_a_10_nm_film_percent": 13, "width_of_hyperbolic_range_eV": 0.0, "absorption_of_a_small_sphere_in_water_um2_per_um3": {"400 to 700 nm": 5.6, "700 to 1350 nm": 1.6}, "mean_interband_ε2_from_800_to_2500_nm": 66}, "structure": {"cell": {"a": 6.412, "c": 5.356}, "sites": [["In", "2e", 0, 0.5, 0.5], ["In", "4j", 0.2478, 0.2478, 0], ["Sn", "1b", 0, 0, 0.5], ["Bi", "1d", 0.5, 0.5, 0.5]], "relaxed_in": "r²SCAN", "starting_structure": "a calculated one from the Alexandria database"}, "ground_state": {"method": "r²SCAN", "program": "dft", "energy_above_hull_meV_per_atom": 90, "magnetic_order": "none"}, "notes_on_the_results": {"notes": ["The free electrons' plasma energy is 7.92 eV (8.2 across c and 7.2 along c). The plasmon is given for light polarised across c, where the crystal conducts best. With the transitions between bands, the lowest plasmon lies at 11.35 eV, where that polarisation's ε₁ rises through zero and ε₂, with the free electrons' part, is 0.17.", "For light polarised across c, the ε₂ of the transitions between bands is already over 1 at 0.3 eV, the lowest energy that is looked at, so no onset is given. A clear window, in which it stays under 1 just above the plasmon, is looked for only where the plasmon lies under 5 eV.", "At 633 nm, depending on the polarisation, it reflects 85% across c and 83% along c, a contrast of 2 points.", "The absorption of a small sphere of it in water has no strong, clear peak between 0.5 and 5 eV, but rises to 72 μm² per μm³ by 5 eV. The sphere's plasmon needs ε₁ near −3.5 and a small ε₂.", "The remaining notes are on the crystal's structure and ground state.", "The crystal's relaxation began in space group Cmmm with 8 atoms in the primitive cell, and ended within 0.03 Å of the higher symmetry of space group P4/mmm.", "Started from a learned potential's guess instead, DFT relaxes the crystal into another form, with space group Cmmm and 27.54 Å³ per atom, which is 4 meV per atom lower."]}, "run_times": {"this_property": ["r²SCAN single point with independent-particle optics (8 atoms, 256 k-points, 117 bands, k·p interpolation between the k-points): 1.8 min on 4 vCPUs (AMD EPYC)."]}}